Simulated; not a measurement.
{"material": "amorphous B₃₉Zn₃₉Si₂₂ oxide", "family": "silicate glasses and oxynitrides", "design": {"base": "B", "second": "Si", "second_percent": 22, "third": "Zn", "third_percent": 39, "fourth": null, "fourth_percent": 0, "nitrogen": 0}, "nominal_atomic_percent": {"B": 16.15, "O": 58.59, "Si": 9.11, "Zn": 16.15}, "method": "One cell of this glass, which learned potentials quenched from the melt and DFT then relaxed. One cell's values scatter about the glass's. Springs kept the hot anions from pairing. So fast a quench leaves more disorder than a real glass has, and the composition may really crystallise or unmix. VASP then calculated the cells in r²SCAN+rVV10 at one k-point, without spin. A cell counts as relaxed if no force is over 0.15 eV/Å. A learned potential proposes how the ions follow a strain or a field, and directions in which it slides are pinned. That can leave one cell's modulus a fifth too high. The moduli are Voigt's averages, an upper bound. Neighbours are counted within 1.32 times the cation's usual distance to its three nearest anions, and their means are over the cations. The mean bond length averages each kind of bond's median. The formation energy is from the elements' crystals and molecules, whose runs had their own cutoff and k-meshes, with no correction. The electrons' responses are plain r²SCAN's. The spectrum is of independent electrons on a finer mesh, with the empty bands raised by HSE06's shift. Tauc's line is fitted where α is 30,000 to 200,000 per cm, and no gap is given where it ends well below the cells' lowest transitions. The index is at 633 nm, from ε∞ in a finite field, with that spectrum's dispersion.", "check_against_measurements": {"summary": "Against measurements on dense films and bulk glasses of oxides and oxynitrides, this method's mean error, and its root-mean-square error in a change, were: density 1% low and 5% (45 cases); Young's modulus 18% low and 21% (29 cases); index 1% high and 3% (34 cases); dielectric constant κ 3% low and 37% (76 cases); Tauc gap 13% low and 23% (31 cases, and 1 with no value). Over amorphous materials of all sorts, they were 1% high and 2% for 50 bond lengths, and 1% high and 13% for 53 coordination numbers. No formation energy or thermal conductivity was compared.", "properties": {"density": {"bar": "met", "least_change_taken_as_resolved": "12%"}, "Young's modulus": {"bar": "missed, with an error in a change of 21% (23% among films), against a bar of 11% and 64% for predicting no change", "least_change_taken_as_resolved": "26%"}, "refractive index": {"bar": "missed, with an error in a change of 4.1% among films, against a bar of 3.5% and 19% for predicting no change", "least_change_taken_as_resolved": "7%"}, "dielectric constant κ": {"bar": "missed, with an error in a change of 37% (45% among films), against a bar of 15% and 90% for predicting no change", "least_change_taken_as_resolved": "57%"}, "Tauc gap": {"bar": "missed, with an error in a change of 23%, against a bar of 9% and 39% for predicting no change", "least_change_taken_as_resolved": "26%"}, "mean bond length": {"bar": "missed, with an error in a change of 2.7% among films, against a bar of 2% and 22% for predicting no change", "least_change_taken_as_resolved": "4%"}, "mean coordination number": {"bar": "missed, with an error in a change of 13% (15% among films), against a bar of 10% and 69% for predicting no change", "least_change_taken_as_resolved": "17%"}}}, "atoms_in_the_cell": {"B": 16, "O": 58, "Si": 9, "Zn": 16}, "density_g_per_cm3": 3.264, "youngs_modulus_gpa": 53.0, "mean_coordination": 3.829, "mean_bond_length_angstrom": 1.705, "formation_energy_ev_per_atom": -2.336, "static_dielectric_constant": 6.693, "refractive_index": 1.625, "bulk_modulus_gpa": 45.126, "shear_modulus_gpa": 20.318, "electronic_dielectric_constant": 2.599, "hse06_gap_between_levels_at_gamma_ev": 4.86, "failures": [], "structure_from_the_learned_potential": {"cubic_cell_side_angstrom": 10.731, "positions_angstrom": {"B": [[7.05, 1.107, 5.801], [6.264, 6.338, 1.492], [5.744, 2.34, 0.145], [3.628, 9.893, 7.564], [3.706, 8.352, 9.363], [4.435, 6.187, 10.531], [7.905, 7.396, 3.043], [3.56, 1.307, 6.355], [4.297, 2.9, 4.759], [5.513, 4.915, 5.684], [5.977, 10.3, 4.24], [0.867, 0.103, 3.805], [8.221, 2.832, 4.338], [9.585, 9.075, 8.35], [5.442, 0.463, 1.878], [6.395, 4.603, 10.684]], "O": [[0.898, 9.757, 0.726], [4.699, 5.949, 5.324], [3.088, 8.493, 2.252], [9.727, 6.072, 6.028], [8.862, 7.578, 2.134], [7.134, 2.105, 4.891], [8.766, 10.073, 7.925], [0.474, 7.131, 10.631], [8.304, 3.118, 3.064], [6.605, 7.005, 2.65], [3.999, 1.605, 5.101], [7.426, 1.446, 7.129], [2.746, 6.036, 3.098], [7.03, 5.398, 0.89], [2.484, 4.28, 8.388], [0.651, 7.597, 3.052], [2.601, 8.016, 4.817], [1.066, 6.569, 7.722], [5.296, 5.081, 10.018], [9.35, 7.813, 7.847], [8.736, 4.215, 8.329], [2.496, 9.265, 7.117], [1.517, 10.471, 4.99], [2.459, 8.529, 9.82], [10.352, 10.36, 3.502], [2.642, 2.037, 7.041], [3.827, 3.45, 3.617], [1.515, 0.842, 2.875], [7.384, 8.57, 10.237], [4.554, 2.262, 10.32], [4.93, 3.641, 5.738], [5.81, 9.94, 1.078], [6.075, 0.386, 3.183], [5.326, 9.091, 4.136], [6.572, 10.615, 5.473], [8.123, 7.733, 4.351], [6.451, 7.704, 6.956], [1.978, 3.096, 1.024], [9.284, 1.726, 8.993], [10.678, 9.323, 9.123], [4.518, 7.289, 9.577], [6.814, 5.024, 6.003], [7.041, 0.368, 9.597], [1.704, 4.216, 5.749], [5.003, 6.668, 1.078], [0.056, 3.773, 10.012], [6.757, 3.296, 10.584], [0.238, 4.759, 1.701], [4.034, 0.614, 1.887], [4.143, 0.241, 6.964], [10.121, 2.105, 1.195], [3.098, 5.619, 10.663], [4.32, 9.33, 8.596], [9.101, 3.229, 5.327], [0.266, 3.106, 7.513], [8.383, 10.668, 1.068], [0.256, 8.38, 5.945], [6.151, 1.582, 1.218]], "Si": [[10.543, 7.112, 6.96], [1.724, 9.052, 5.722], [9.899, 3.226, 8.749], [2.235, 7.564, 3.257], [7.213, 10.024, 0.156], [1.832, 3.434, 7.194], [0.336, 3.351, 0.868], [0.894, 8.654, 10.274], [8.13, 0.729, 8.456]], "Zn": [[6.467, 8.1, 8.719], [2.28, 5.004, 1.592], [5.289, 7.801, 5.5], [2.523, 10.242, 1.642], [3.066, 5.088, 4.706], [10.518, 4.398, 5.54], [10.261, 0.154, 1.533], [3.617, 3.717, 9.762], [1.519, 5.846, 9.401], [7.841, 6.738, 6.067], [10.349, 6.575, 1.571], [5.035, 8.503, 2.251], [7.825, 3.602, 6.812], [8.099, 1.924, 1.642], [2.975, 2.124, 2.455], [9.879, 8.53, 3.907]]}}, "structure_relaxed_by_dft": {"cubic_cell_side_angstrom": 10.688, "positions_angstrom": {"B": [[6.995, 1.099, 5.763], [6.28, 6.256, 1.485], [5.736, 2.278, 0.046], [3.662, 9.885, 7.576], [3.714, 8.31, 9.349], [4.439, 6.112, 10.477], [7.884, 7.379, 3.031], [3.553, 1.307, 6.348], [4.292, 2.899, 4.748], [5.495, 4.916, 5.674], [5.949, 10.247, 4.192], [0.864, 0.161, 3.815], [8.152, 2.829, 4.288], [9.555, 9.026, 8.322], [5.411, 0.46, 1.844], [6.401, 4.542, 10.593]], "O": [[0.875, 9.7, 0.753], [4.67, 5.95, 5.336], [3.065, 8.445, 2.22], [9.724, 6.071, 5.948], [8.831, 7.595, 2.11], [7.061, 2.107, 4.86], [8.744, 10.031, 7.891], [0.486, 7.076, 10.59], [8.209, 3.138, 3.016], [6.611, 6.909, 2.655], [3.985, 1.606, 5.088], [7.373, 1.436, 7.092], [2.736, 6.022, 3.139], [7.048, 5.335, 0.851], [2.439, 4.211, 8.398], [0.64, 7.58, 3.07], [2.606, 8.036, 4.814], [1.104, 6.559, 7.662], [5.281, 5.013, 9.967], [9.322, 7.759, 7.823], [8.663, 4.235, 8.288], [2.523, 9.272, 7.116], [1.525, 10.486, 4.993], [2.47, 8.507, 9.81], [10.299, 10.375, 3.522], [2.583, 1.988, 7.008], [3.83, 3.454, 3.6], [1.511, 0.884, 2.866], [7.383, 8.496, 10.205], [4.575, 2.185, 10.123], [4.904, 3.642, 5.744], [5.772, 9.874, 1.059], [6.044, 0.391, 3.147], [5.291, 9.042, 4.081], [6.541, 10.554, 5.431], [8.094, 7.748, 4.335], [6.427, 7.688, 6.928], [2.002, 3.098, 0.946], [9.2, 1.735, 8.978], [10.652, 9.275, 9.091], [4.513, 7.228, 9.534], [6.808, 5.017, 5.948], [6.983, 0.332, 9.548], [1.683, 4.184, 5.742], [5.012, 6.595, 1.076], [0.014, 3.788, 9.981], [6.775, 3.235, 10.471], [0.255, 4.735, 1.732], [4.003, 0.629, 1.844], [4.18, 0.279, 6.984], [10.088, 2.096, 1.202], [3.089, 5.57, 10.633], [4.344, 9.299, 8.605], [9.054, 3.192, 5.275], [0.219, 3.082, 7.488], [8.338, 10.628, 1.058], [0.263, 8.402, 5.945], [6.112, 1.571, 1.172]], "Si": [[10.523, 7.095, 6.913], [1.736, 9.069, 5.729], [9.814, 3.232, 8.721], [2.227, 7.554, 3.27], [7.18, 9.956, 0.15], [1.792, 3.391, 7.184], [0.336, 3.345, 0.86], [0.9, 8.606, 10.248], [8.073, 0.716, 8.416]], "Zn": [[6.44, 8.034, 8.697], [2.266, 5.047, 1.61], [5.267, 7.794, 5.479], [2.507, 10.206, 1.639], [3.042, 5.076, 4.747], [10.458, 4.363, 5.499], [10.199, 0.148, 1.537], [3.419, 3.583, 9.894], [1.527, 5.814, 9.338], [7.824, 6.729, 6.037], [10.297, 6.552, 1.575], [5.011, 8.419, 2.201], [7.769, 3.571, 6.774], [8.049, 1.945, 1.587], [2.977, 2.137, 2.46], [9.846, 8.545, 3.922]]}}, "run_times": ["melt and quench on the learned potential PET-MAD-S 1.6 (with VASP's single points, to correct its pressure), 6 runs (99 atoms): 2,155 to 3,514 s each on 16 vCPUs (AMD EPYC, Intel Xeon).", "r²SCAN+rVV10 relaxation in VASP, 6 runs (99 atoms): 839 to 2,792 s each on 16 vCPUs (AMD EPYC, Intel Xeon).", "r²SCAN response to a field in VASP, 4 runs (99 atoms): 1,275 to 1,949 s each on 16 vCPUs (AMD EPYC).", "r²SCAN+rVV10 force constants in VASP, 4 runs (99 atoms): 1,138 to 1,281 s each on 16 vCPUs (AMD EPYC).", "r²SCAN+rVV10 elastic constants in VASP, 6 runs (99 atoms): 1,681 to 2,446 s each on 16 vCPUs (AMD EPYC, Intel Xeon).", "HSE06 levels in VASP, 4 runs (99 atoms): 110 to 217 s each on 16 vCPUs (AMD EPYC, Intel Xeon).", "r²SCAN optical spectrum in VASP, 4 runs (99 atoms): 1,044 to 1,698 s each on 16 vCPUs (AMD EPYC)."]}